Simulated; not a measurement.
{"material": "amorphous Al₉₀Si₁₀ oxide", "family": "amorphous high-κ oxides", "design": {"base": "Al", "second": "Si", "second_percent": 10, "third": null, "third_percent": 0, "fourth": null, "fourth_percent": 0, "nitrogen": 0}, "nominal_atomic_percent": {"Al": 35.29, "O": 60.78, "Si": 3.92}, "method": "One cell of this glass, which learned potentials quenched from the melt and DFT then relaxed. One cell's values scatter about the glass's. Springs kept the hot anions from pairing. So fast a quench leaves more disorder than a real glass has, and the composition may really crystallise or unmix. VASP then calculated the cells in r²SCAN+rVV10 at one k-point, without spin. A learned potential proposes how the ions follow a strain or a field, and directions in which it slides are pinned. That can leave one cell's modulus a fifth too high. The moduli are Voigt's averages, an upper bound. Neighbours are counted within 1.32 times the cation's usual distance to its three nearest anions, and their means are over the cations. The mean bond length averages each kind of bond's median. The formation energy is from the elements' crystals and molecules, with no correction. The electrons' responses are plain r²SCAN's. The spectrum is of independent electrons on a finer mesh, with the empty bands raised by HSE06's shift. Tauc's line is fitted where α is 30,000 to 200,000 per cm, and no gap is given where it ends well below the cells' lowest transitions. The index is at 633 nm, from ε∞ in a finite field, with that spectrum's dispersion.", "check_against_measurements": {"summary": "Against measurements on dense films and bulk glasses of oxides and oxynitrides, this method's mean error, and its root-mean-square error in a change, were: density 1% low and 5% (45 cases); Young's modulus 18% low and 21% (29 cases); index 1% high and 3% (34 cases); dielectric constant κ 3% low and 37% (76 cases); Tauc gap 13% low and 23% (31 cases, and 1 with no value). Over amorphous materials of all sorts, they were 1% high and 2% for 50 bond lengths, and 1% high and 13% for 53 coordination numbers. No formation energy or thermal conductivity was compared.", "properties": {"density": {"bar": "met", "least_change_taken_as_resolved": "12%"}, "Young's modulus": {"bar": "missed, with an error in a change of 21% (23% among films), against a bar of 11% and 64% for predicting no change", "least_change_taken_as_resolved": "26%"}, "refractive index": {"bar": "missed, with an error in a change of 4.1% among films, against a bar of 3.5% and 19% for predicting no change", "least_change_taken_as_resolved": "7%"}, "dielectric constant κ": {"bar": "missed, with an error in a change of 37% (45% among films), against a bar of 15% and 90% for predicting no change", "least_change_taken_as_resolved": "57%"}, "Tauc gap": {"bar": "missed, with an error in a change of 23%, against a bar of 9% and 39% for predicting no change", "least_change_taken_as_resolved": "26%"}, "mean bond length": {"bar": "missed, with an error in a change of 2.7% among films, against a bar of 2% and 22% for predicting no change", "least_change_taken_as_resolved": "4%"}, "mean coordination number": {"bar": "missed, with an error in a change of 13% (15% among films), against a bar of 10% and 69% for predicting no change", "least_change_taken_as_resolved": "17%"}}}, "atoms_in_the_cell": {"Al": 36, "O": 62, "Si": 4}, "density_g_per_cm3": 3.129, "youngs_modulus_gpa": 154.894, "mean_coordination": 4.525, "mean_bond_length_angstrom": 1.793, "formation_energy_ev_per_atom": -3.181, "bulk_modulus_gpa": 107.296, "shear_modulus_gpa": 61.495, "failures": [], "structure_from_the_learned_potential": {"cubic_cell_side_angstrom": 10.333, "positions_angstrom": {"Al": [[9.16, 4.58, 0.853], [7.632, 5.362, 7.404], [2.048, 9.666, 9.251], [7.548, 9.181, 1.528], [4.418, 5.152, 3.363], [1.068, 7.568, 0.526], [5.396, 4.56, 6.226], [2.046, 6.621, 8.045], [7.006, 3.496, 3.971], [2.329, 10.175, 1.614], [7.313, 9.164, 6.771], [3.814, 1.97, 5.673], [3.614, 2.042, 0.415], [4.547, 8.117, 8.316], [4.888, 0.729, 8.346], [5.537, 3.772, 9.425], [0.113, 5.976, 6.202], [10.11, 8.87, 6.897], [4.909, 1.414, 2.84], [4.538, 7.443, 5.687], [6.6, 6.314, 2.122], [4.935, 8.577, 3.166], [2.453, 2.854, 3.281], [6.747, 1.63, 6.669], [7.429, 0.35, 3.87], [8.616, 2.643, 9.08], [2.929, 4.877, 0.693], [8.171, 10.221, 9.356], [1.139, 1.169, 6.85], [7.426, 7.046, 4.846], [2.13, 9.604, 4.758], [7.056, 2.093, 1.195], [3.996, 7.463, 0.953], [9.147, 3.144, 6.077], [1.257, 3.684, 9.279], [10.089, 9.485, 3.466]], "O": [[9.323, 1.169, 9.446], [1.093, 9.327, 0.591], [1.694, 5.289, 6.629], [3.537, 8.537, 4.639], [10.136, 5.227, 2.101], [1.456, 10.017, 3.172], [8.406, 8.038, 5.857], [0.77, 2.726, 2.831], [3.118, 4.332, 2.542], [2.252, 3.224, 0.306], [3.894, 3.573, 6.698], [8.783, 3.412, 4.306], [8.703, 9.363, 7.868], [4.27, 2.485, 4.089], [7.16, 3.131, 10.015], [10.328, 7.843, 2.511], [2.08, 7.883, 9.275], [8.212, 8.549, 10.329], [6.174, 4.702, 3.027], [0.49, 7.292, 7.258], [4.597, 4.676, 0.197], [2.078, 3.162, 5.08], [2.734, 0.604, 10.301], [10.031, 6.661, 10.195], [10.332, 6.152, 4.546], [6.306, 8.076, 1.856], [4.705, 6.572, 2.38], [3.576, 7.1, 7.205], [8.659, 3.03, 1.749], [2.061, 5.217, 9.169], [9.241, 0.97, 3.466], [0.406, 9.251, 5.235], [6.671, 0.4, 8.294], [1.611, 2.822, 7.69], [8.022, 2.676, 7.402], [4.571, 2.255, 9.164], [6.078, 4.583, 7.92], [6.38, 3.15, 5.567], [5.643, 10.226, 3.39], [3.798, 9.721, 8.42], [10.141, 1.797, 6.034], [5.882, 7.732, 4.465], [8.265, 9.256, 3.139], [7.773, 5.868, 0.717], [7.404, 0.407, 0.752], [5.752, 8.309, 6.986], [8.098, 6.471, 3.295], [3.71, 8.988, 1.842], [6.825, 1.952, 3.118], [4.921, 7.51, 9.849], [2.438, 6.564, 1.103], [7.961, 6.597, 8.516], [9.822, 3.866, 9.649], [4.411, 5.599, 5.091], [9.265, 4.789, 6.781], [5.024, 1.22, 6.659], [5.258, 2.053, 1.239], [7.37, 0.314, 5.645], [3.123, 1.422, 2.253], [6.906, 5.671, 5.84], [0.997, 10.046, 7.816], [2.529, 0.715, 5.774]], "Si": [[9.585, 2.506, 3.082], [2.304, 3.835, 6.504], [8.484, 6.978, 9.953], [9.784, 6.428, 3.088]]}}, "structure_relaxed_by_dft": {"cubic_cell_side_angstrom": 10.327, "positions_angstrom": {"Al": [[9.148, 4.57, 0.855], [7.62, 5.369, 7.403], [2.056, 9.658, 9.242], [7.546, 9.179, 1.533], [4.41, 5.145, 3.356], [1.074, 7.568, 0.524], [5.392, 4.557, 6.225], [2.042, 6.612, 8.038], [6.993, 3.49, 3.969], [2.337, 10.169, 1.611], [7.312, 9.156, 6.773], [3.813, 1.971, 5.669], [3.616, 2.047, 0.415], [4.546, 8.107, 8.3], [4.881, 0.727, 8.35], [5.536, 3.778, 9.425], [0.107, 5.987, 6.197], [10.099, 8.867, 6.895], [4.91, 1.415, 2.842], [4.539, 7.433, 5.674], [6.595, 6.31, 2.125], [4.936, 8.563, 3.161], [2.453, 2.854, 3.279], [6.737, 1.627, 6.672], [7.419, 0.345, 3.875], [8.608, 2.644, 9.078], [2.918, 4.876, 0.68], [8.164, 10.213, 9.358], [1.134, 1.164, 6.839], [7.427, 7.041, 4.846], [2.13, 9.594, 4.753], [7.053, 2.093, 1.199], [4.001, 7.454, 0.944], [9.13, 3.152, 6.077], [1.245, 3.677, 9.27], [10.08, 9.488, 3.464]], "O": [[9.318, 1.17, 9.443], [1.1, 9.329, 0.582], [1.68, 5.285, 6.631], [3.536, 8.528, 4.625], [10.133, 5.218, 2.095], [1.459, 10.009, 3.168], [8.413, 8.027, 5.859], [0.773, 2.722, 2.835], [3.109, 4.331, 2.531], [2.245, 3.216, 0.301], [3.891, 3.577, 6.697], [8.771, 3.405, 4.304], [8.701, 9.355, 7.873], [4.271, 2.492, 4.084], [7.157, 3.137, 10.016], [10.32, 7.846, 2.496], [2.087, 7.876, 9.268], [8.209, 8.548, 0.003], [6.171, 4.698, 3.017], [0.49, 7.295, 7.262], [4.592, 4.681, 0.203], [2.086, 3.156, 5.074], [2.761, 0.596, 10.292], [10.03, 6.665, 10.191], [0.036, 6.156, 4.536], [6.306, 8.068, 1.858], [4.696, 6.574, 2.386], [3.573, 7.088, 7.193], [8.652, 3.023, 1.753], [2.053, 5.212, 9.168], [9.237, 0.962, 3.467], [0.405, 9.257, 5.236], [6.662, 0.393, 8.298], [1.612, 2.813, 7.687], [8.011, 2.675, 7.405], [4.57, 2.264, 9.157], [6.073, 4.582, 7.92], [6.375, 3.144, 5.567], [5.634, 10.216, 3.391], [3.794, 9.708, 8.397], [10.131, 1.808, 6.033], [5.885, 7.72, 4.456], [8.254, 9.245, 3.148], [7.771, 5.863, 0.717], [7.404, 0.41, 0.756], [5.753, 8.297, 6.975], [8.101, 6.465, 3.297], [3.715, 8.978, 1.834], [6.82, 1.946, 3.119], [4.931, 7.512, 9.837], [2.439, 6.56, 1.103], [7.952, 6.604, 8.511], [9.81, 3.867, 9.644], [4.407, 5.59, 5.084], [9.25, 4.798, 6.771], [5.015, 1.227, 6.665], [5.255, 2.06, 1.24], [7.359, 0.309, 5.65], [3.123, 1.424, 2.253], [6.897, 5.669, 5.838], [0.997, 10.042, 7.812], [2.527, 0.713, 5.766]], "Si": [[9.581, 2.5, 3.086], [2.298, 3.834, 6.501], [8.482, 6.978, 9.949], [9.789, 6.426, 3.083]]}}, "run_times": ["melt and quench on the learned potential PET-MAD-S 1.6 (with VASP's single points, to correct its pressure), 6 runs (102 atoms): 6,666 to 7,179 s each on 4 vCPUs (AMD EPYC).", "r²SCAN+rVV10 relaxation in VASP, 6 runs (102 atoms): 213 to 382 s each on 16 vCPUs (AMD EPYC).", "r²SCAN response to a field in VASP, 4 runs (102 atoms): 544 to 896 s each on 16 vCPUs (AMD EPYC).", "r²SCAN+rVV10 force constants in VASP, 4 runs (102 atoms): 248 to 626 s each on 16 vCPUs (AMD EPYC, Intel Xeon).", "r²SCAN+rVV10 elastic constants in VASP, 6 runs (102 atoms): 516 to 923 s each on 16 vCPUs (AMD EPYC, Intel Xeon).", "HSE06 levels in VASP, 4 runs (102 atoms): 75 to 307 s each on 16 vCPUs (AMD EPYC, Intel Xeon).", "r²SCAN optical spectrum in VASP, 4 runs (102 atoms): 238 to 751 s each on 16 vCPUs (AMD EPYC, Intel Xeon)."]}